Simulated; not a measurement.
{"formula": "La2Ni16Ga", "space_group": "R3m", "property": "relaxed structure and formation energy", "method": {"name": "r²SCAN", "program": "dft", "known_error": "On magnetic metals in our tests, it missed measured formation enthalpies by 0.08 eV per atom and volumes by 2% on average. Its competing phases and elements may have used any of our builds. Put on one zero, their energies agreed within 0.13 meV per atom in nine of ten, but about one magnetic run in fifty ended in another state."}, "notes": ["A learned potential took the relaxation's first steps, and DFT finished it. No distortion of lower symmetry was looked for, except any that an order of spins or orbitals brings, so the crystal may be unstable against one.", "The hull is built from a list of measured and predicted phases of these elements, in the same method. Most of those were relaxed by a learned potential and then loosely by DFT, which in a few left the potential's cell as it was.", "In our tests the cohesive energies of 22 transition metals missed by 0.4 eV per atom on average, and a compound carries its elements' errors in proportion.", "The states at the Fermi level are averaged over about 0.1 eV.", "A label such as La1 counts that element's sites, in the structure's order.", "The formation energy is relative to double hcp La, ferromagnetic fcc Ni and α-Ga.", "Our list of phases has no other structure of this formula, so none was compared.", "r²SCAN can give a metal moments that are too large, or that the real one lacks, and can choose the wrong order."], "values": {"formation_energy_eV_per_atom": -0.171, "energy_above_hull_meV_per_atom": 36, "cohesive_energy_eV_per_atom": 4.65, "band_gap_eV": 0.0, "states_at_fermi_level_per_eV_per_atom": 1.03, "unenhanced_sommerfeld_coefficient_mJ_per_K2_per_mol_of_atoms": 2.42, "density_g_per_cm3": 8.73, "volume_Å3_per_atom": 12.88, "magnetic_order": "ferromagnetic", "kind_of_order_is_decided_in_this_method": true, "net_moment_μB_per_formula_unit": 6.83, "dimensions_of_bonding": 3, "is_polar": true, "nearest_neighbours_Å": {"Ni–Ga": 2.32, "Ni–Ni": 2.37, "La–Ni": 2.94}, "neighbours": {"La1": "18 Ni (9 at 2.99, 6 at 3.15 and 3 at 3.26 Å), 1 Ga at 3.10 Å and 1 La at 3.77 Å", "La2": "19 Ni at 2.94 to 3.21 Å and 1 La at 3.77 Å", "Ni1": "1 Ga at 2.32 Å, 12 Ni (6 at 2.56 and 6 at 2.69 Å) and 1 La at 2.94 Å", "Ni2": "8 Ni at 2.39 to 2.58 Å, 1 Ga at 2.58 Å and 3 La (1 at 3.05 and 2 at 3.15 Å) [distorted icosahedron]", "Ni3": "9 Ni at 2.37 to 2.56 Å, 1 Ga at 2.57 Å and 2 La at 3.21 and 3.26 Å [icosahedron]", "Ni4": "9 Ni at 2.40 to 2.60 Å and 3 La (1 at 2.99, 1 at 3.10 and 1 at 3.20 Å) [distorted icosahedron]", "Ni5": "9 Ni at 2.37 to 2.69 Å, 1 Ga at 2.67 Å and 2 La at 2.99 Å [distorted icosahedron]", "Ga": "13 Ni at 2.32 to 2.67 Å and 1 La at 3.10 Å"}, "lowest_mixture_of_other_formulas": [{"formula": "LaNi5", "space_group": "P6/mmm", "share_of_atoms": 0.632, "formation_energy_eV_per_atom": -0.235, "structure_is_from": "the Materials Project"}, {"formula": "Ni3Ga", "space_group": "Pm-3m", "share_of_atoms": 0.21, "formation_energy_eV_per_atom": -0.278, "structure_is_from": "the Materials Project"}, {"formula": "Ni", "share_of_atoms": 0.158}], "energy_above_that_mixture_meV_per_atom": 36}, "structure": {"cell": {"a": 8.357, "c": 12.141}, "sites": [["La", "3a", 0, 0, 0], ["La", "3a", 0, 0, 0.3107], ["Ni", "3a", 0, 0, 0.5529], ["Ni", "9b", 0.1635, 0.8365, 0.8285], ["Ni", "9b", 0.1672, 0.8328, 0.485], ["Ni", "9b", 0.1694, 0.8306, 0.1412], ["Ni", "18c", -0.0002, 0.2893, 0.6506], ["Ga", "3a", 0, 0, 0.7444]], "relaxed_in": "r²SCAN", "before_relaxation": {"source": "a calculated one from the Alexandria database", "space_group": "R3m", "cell": {"a": 8.417, "c": 12.271}, "sites": [["La", "3a", 0, 0, 0], ["La", "3a", 0, 0, 0.3122], ["Ni", "3a", 0, 0, 0.5526], ["Ni", "9b", 0.1644, 0.8356, 0.8307], ["Ni", "9b", 0.1674, 0.8326, 0.4866], ["Ni", "9b", 0.1689, 0.8311, 0.1423], ["Ni", "18c", 0.0001, 0.2919, 0.6523], ["Ga", "3a", 0, 0, 0.7444]]}}, "notes_on_the_results": {"notes": ["The relaxed crystal is itself among the listed phases, one from Alexandria."]}, "run_times": {"relaxation_and_ground_state": ["The learned potential PET-OMat, first guess at the structure, which DFT may not use (19 atoms): 7 s on 4 vCPUs (AMD EPYC).", "r²SCAN single point, 4 runs (19 atoms): from 48 s (50 k-points, spin-polarised) to 4.2 min (400 k-points, spin-polarised) on 4 vCPUs (Intel Xeon), summing to 7.1 min.", "r²SCAN single point, 11 runs (19 atoms, 175 k-points, spin-polarised, light settings): 13 to 40 s each on 16 vCPUs, summing to 5.3 min.", "r²SCAN relaxation (19 atoms, 175 k-points, spin-polarised, 5 steps): 84 s on 4 vCPUs (AMD EPYC 9R45).", "r²SCAN relaxation (19 atoms, 175 k-points, 5 steps): 14 s on 16 vCPUs (AMD EPYC).", "r²SCAN single point with band energies (19 atoms, 400 k-points, bands at 110 k-points, spin-polarised): 9.4 min on 4 vCPUs (Intel Xeon Platinum 8375C).", "Together these used 2.7 vCPU-hours."]}}